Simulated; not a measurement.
{"formula": "Ba3RuO6", "space_group": "C2/m", "property": "phonon spectrum", "method": {"name": "harmonic phonons by finite displacements in r²SCAN", "program": "Our DFT code for the forces and phonopy 4.13 for the interpolation, with our own scripts for the force constants and sums", "known_error": "In our tests of r²SCAN, 11 of 136 crystals with a measured structure had an imaginary mode, and in 7 crystals whose lowest mode was at 20i to 73i cm⁻¹, VASP's lay within 9 cm⁻¹ of it."}, "notes": ["The force constants are from frozen waves at 6 distinct wavevectors, on a superlattice that is at least 12 Å across. The softest waves were calculated again with more k-points.", "The electrons are smeared by 0.15 eV, which weakens any anomaly that comes from the Fermi surface.", "The zone's boundary is listed only where a wave doubles the cell.", "The k-points can move a metal's low modes far: in our tests a denser mesh raised one by half in one metal, and made a large imaginary one real in another.", "The spectrum is that of this magnetic state, and weak moments that the real metal lacks could hide an instability.", "The dispersion's lines are in the reciprocal axes of the conventional cell, and run from Γ up to the wave that doubles the primitive cell. A point with * is interpolated, which is least sure for the lowest branches, and can make a real mode imaginary.", "A negative frequency is an imaginary one.", "Wavevectors q are in the reciprocal axes of the conventional cell.", "The remaining notes are on the crystal's structure and ground state.", "Without a U, r²SCAN can turn an insulating oxide or halide with moments into a metal.", "r²SCAN can give a metal moments that are too large, or that the real one lacks, and can choose the wrong order."], "caution": "Some of these results are doubtful; see the notes after them.", "structure": {"cell": {"a": 10.41, "b": 6.052, "c": 6.326, "beta": 123.18}, "sites": [["Ba", "2a", 0, 0, 0], ["Ba", "4i", 0.2394, 0, 0.7228], ["Ru", "2d", 0, 0.5, 0.5], ["O", "4i", 0.2955, 0, 0.2082], ["O", "8j", 0.0558, 0.2746, 0.3478]], "relaxed_in": "r²SCAN", "starting_structure": "a calculated one from the Alexandria database"}, "values": {"has_imaginary_modes": true, "most_imaginary_frequency_cm-1": -33, "most_imaginary_at": "q = (1/2, 1/2, 0)", "highest_frequency_cm-1": 704, "optical_frequencies_at_gamma_cm-1": [65, 95, 96, 102, 108, 108, 121, 123, 130, 148, 158, 194, 202, 250, 279, 343, 344, 355, 366, 372, 396, 435, 469, 497, 506, 517, 704], "frequencies_at_zone_boundary_cm-1": {"q = (1/2, 1/2, 0)": [-33, 51, 59, 67, 73, 88, 95, 111, 122, 125, 141, 142, 159, 167, 170, 228, 260, 277, 341, 353, 357, 363, 377, 393, 396, 453, 523, 529, 543, 661], "q = (0, 0, 1/2)": [-27, 24, 57, 64, 74, 80, 90, 115, 120, 126, 126, 134, 148, 161, 168, 202, 266, 267, 343, 345, 348, 361, 397, 398, 417, 428, 518, 543, 570, 658], "q = (1, 0, 0)": [-8, 43, 45, 64, 74, 82, 85, 87, 93, 109, 137, 153, 164, 167, 172, 230, 239, 260, 277, 354, 363, 367, 371, 406, 416, 483, 502, 513, 569, 601], "q = (1, 0, 1/2)": [19, 29, 66, 66, 76, 78, 85, 113, 115, 121, 142, 149, 153, 158, 172, 216, 236, 264, 264, 346, 367, 370, 374, 381, 406, 474, 524, 535, 544, 657], "q = (1/2, 1/2, 1/2)": [50, 56, 65, 67, 75, 79, 83, 92, 98, 101, 144, 159, 162, 164, 182, 226, 254, 262, 339, 359, 368, 369, 396, 407, 445, 499, 518, 522, 544, 591]}, "dispersion_cm-1": {"(ζ, 0, 0)": {"ζ = 0": [0, 0, 0, 65, 95, 96, 102, 108, 108, 121, 123, 130, 148, 158, 194, 202, 250, 279, 343, 344, 355, 366, 372, 396, 435, 469, 497, 506, 517, 704], "ζ = 1/2*": [27, 35, 61, 70, 80, 82, 90, 94, 100, 116, 131, 145, 151, 163, 179, 216, 266, 271, 331, 348, 356, 369, 380, 381, 405, 456, 505, 519, 536, 673], "ζ = 1": [-8, 43, 45, 64, 74, 82, 85, 87, 93, 109, 137, 153, 164, 167, 172, 230, 239, 260, 277, 354, 363, 367, 371, 406, 416, 483, 502, 513, 569, 601]}, "(0, ζ, 0)": {"ζ = 0": [0, 0, 0, 65, 95, 96, 102, 108, 108, 121, 123, 130, 148, 158, 194, 202, 250, 279, 343, 344, 355, 366, 372, 396, 435, 469, 497, 506, 517, 704], "ζ = 5/12*": [-20, 40, 57, 66, 76, 90, 97, 97, 107, 134, 139, 144, 154, 165, 175, 224, 262, 275, 340, 345, 356, 376, 380, 390, 409, 464, 520, 522, 533, 666], "ζ = 1/2*": [-18, 40, 48, 63, 77, 90, 93, 94, 116, 134, 142, 146, 156, 168, 170, 229, 258, 279, 338, 343, 353, 369, 384, 394, 405, 464, 520, 524, 541, 654], "ζ = 1": [-8, 43, 45, 64, 74, 82, 85, 87, 93, 109, 137, 153, 164, 167, 172, 230, 239, 260, 277, 354, 363, 367, 371, 406, 416, 483, 502, 513, 569, 601]}, "(0, 0, ζ)": {"ζ = 0": [0, 0, 0, 65, 95, 96, 102, 108, 108, 121, 123, 130, 148, 158, 194, 202, 250, 279, 343, 344, 355, 366, 372, 396, 435, 469, 497, 506, 517, 704], "ζ = 1/4*": [3, 38, 59, 63, 81, 90, 94, 103, 112, 114, 128, 131, 146, 163, 179, 202, 260, 272, 341, 342, 353, 369, 382, 408, 414, 450, 509, 524, 540, 685], "ζ = 1/2": [-27, 24, 57, 64, 74, 80, 90, 115, 120, 126, 126, 134, 148, 161, 168, 202, 266, 267, 343, 345, 348, 361, 397, 398, 417, 428, 518, 543, 570, 658]}}, "density_of_states": {"bin_width_cm-1": 40, "percent_of_modes": [4, 13, 13, 12, 7, 3, 7, 1, 7, 11, 4, 3, 4, 7, 0, 1, 2, 0], "percent_imaginary": 0.6}, "mean_frequency_cm-1": null, "zero_point_energy_meV_per_atom": null, "vibrational_entropy_J_per_K_mol_atoms": null, "isochoric_heat_capacity_J_per_K_mol_atoms": null}, "ground_state": {"method": "r²SCAN", "program": "our DFT code", "energy_above_hull_meV_per_atom": 59, "magnetic_order": "antiferromagnetic", "kind_of_order_is_decided_in_this_method": false}, "notes_on_the_results": {"notes": ["Those differ slightly, which adds to the error of any difference between the runs, and can by itself fail a check.", "There are imaginary modes at 3 of the 6 wavevectors that were calculated. The lowest calculated mode is 33i cm⁻¹ at q = (1/2, 1/2, 0). It has 73% of its kinetic energy on Ba and 27% on O. O moves furthest. So in r²SCAN the crystal would distort at 0 K, but that functional can invent such a mode in a magnetic metal. In our test it gave a stable ferromagnet (hcp Co) a mode of about 250i cm⁻¹ in two codes, where PBEsol has a real one at 266 cm⁻¹.", "The sums over the modes don't count as values, since they need every mode to be real. With every imaginary mode, which is 0.6% of all, taken as a real one of the same size, the sums over the zone give a mean frequency of 253 cm⁻¹, a zero-point energy of 47.1 meV per atom, and at 298 K an entropy of 29.6 and a heat capacity of 21.3 J/(K·mol of atoms). The lowest gap in the spectrum runs from 194 to 202 cm⁻¹.", "It's calculated as a metal, without LO–TO splitting, so if the real crystal has a gap, the top of each band of modes may be too low.", "The forces are those of its calculated antiferromagnetic order at 0 K.", "The remaining notes are on the crystal's structure and ground state.", "The magnetic order is undecided, since the lowest states are too close to rank with confidence.", "The ground state leaves out spin–orbit coupling, which is strong on Ru, and can change or remove the moments, and with them the order and any gap."]}, "run_times": {"this_property": ["Our DFT code, r²SCAN single point, 119 runs (spin-polarised): from 35 s (20 atoms, 256 k-points) to 6.4 min (40 atoms, 288 k-points) on 16 vCPUs (AMD EPYC), summing to 4.3 h.", "Our DFT code, r²SCAN single point, 15 runs (40 atoms, 288 k-points, spin-polarised): 38 to 55 min each on 16 vCPUs (AMD EPYC), summing to 12 h.", "phonopy, phonon spectrum and thermal properties from given force constants (10 atoms): 2 s on 4 vCPUs (Intel Xeon).", "phonopy, phonon density of states from given force constants (10 atoms): 2 s on 4 vCPUs (Intel Xeon).", "phonopy, phonon dispersion from given force constants (10 atoms): 2 s on 4 vCPUs (Intel Xeon).", "Together these used 254 vCPU-hours."]}}